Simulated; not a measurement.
{"formula": "V2O3F", "space_group": "Imma", "property": "refractive index and optical absorption", "method": {"name": "r²SCAN+U by independent particles, moved to HSE06's gap, without excitons, local fields, phonons or spin–orbit coupling", "program": "dft", "known_error": "We have no test on magnets, and in our tests on 54 other crystals with direct gaps over 1.2 eV, it missed the refractive index measured below the gap by 3% on average."}, "notes": ["HSE06 can hold up moments and open a false gap in a compound that is really a metal, as many with one d electron or a mixed valence are.", "The onsets share the error of HSE06's gap. In our tests on seven magnetic oxides of Ti or V, HSE06's gap was 0.9 to 2.2 eV wider than the measured one.", "Coordinates of k are in the reciprocal axes of the conventional cell.", "The remaining notes are on the crystal's structure and ground state.", "In our tests on oxides, the gap in r²SCAN with a U missed measured ones by 0.5 eV on average, and was about as often too wide as too narrow.", "r²SCAN+U can choose the wrong magnetic order, or give one to a crystal that really has none."], "caution": "Some of these results are doubtful; see the notes after them.", "values": {"refractive_index_at_long_wavelengths": 2.52, "electronic_permittivity": 6.33, "refractive_index_at_589_nm": 3.21, "refractive_index_at_589_nm_by_polarisation": {"along a": 3.23, "along b": 3.4, "along c": 3.0}, "birefringence_at_long_wavelengths": 0.324, "birefringence_at_589_nm": 0.399, "abbe_number": null, "onset_of_direct_absorption_at_1_per_μm_eV": 1.92, "onset_above_band_gap_eV": 0.07, "onset_of_direct_absorption_at_10_per_μm_eV": 2.24, "direct_absorption_at_589_nm_per_μm": 3.8, "efficiency_of_an_ideal_solar_cell_0.5_μm_thick_by_direct_absorption_percent": 23.1}, "structure": {"cell": {"a": 5.929, "b": 6.29, "c": 6.759}, "sites": [["V", "4c", 0.25, 0.25, 0.25], ["V", "4e", 0, 0.25, 0.7044], ["O", "4e", 0, 0.25, 0.4443], ["O", "8g", 0.25, 0.5566, 0.25], ["F", "4e", 0, 0.25, 0.0477]], "relaxed_in": "r²SCAN+U (U = 1 eV on V)", "starting_structure": "a calculated one from the Materials Project"}, "ground_state": {"method": "r²SCAN+U", "program": "dft", "energy_above_hull_meV_per_atom": 0, "magnetic_order": "ferromagnetic"}, "notes_on_the_results": {"notes": ["Every transition is moved up by 1.37 eV, which makes the least direct gap 1.91 eV, as in HSE06. The band gap in HSE06 is 1.86 eV, and without phonons nothing is absorbed between the two.", "The transition across r²SCAN+U's least direct gap, at a point near k = (0, 0.19, 0), is weak: its Kane energy 2|p|²/m is 0.08 eV, as a mean over polarisations (0.24 along a, 0.00 along b and 0.00 along c). The first transition at that point whose mean Kane energy is 1 eV or more lies 2.78 eV higher.", "Some polarisation reaches 1 per μm at 1.91 eV, and at 2.08 eV all of them do, a spread of 0.17 eV. By axis, it is first reached at 1.91 eV along a, 2.03 eV along b and 2.08 eV along c.", "Up to 9 eV, the mean ε₂, smoothed, has peaks of 7.9 at 2.7 eV, 5.4 at 5.8 eV and 5.1 at 6.6 eV.", "Light of 589 nm lies above the direct gap, so the index there is the real part of a complex one, which we haven't tested and which can change fast with the wavelength. The mean index rises by 0.0008 from 656 to 486 nm, for an Abbe number of 2721.6, which doesn't count, since the crystal absorbs at or near those wavelengths.", "Sunlight (AM1.5G) offers 18.1 mA/cm² above the band gap of 1.86 eV, of which a film 500 nm thick on a mirror, with no reflection at its front, absorbs 16.1 by direct transitions. With only the radiative loss of a perfect absorber with that gap, a film's efficiency would be 23.1%. That is as uncertain as the absorption near the edge.", "The shift exceeds the gap that it corrects, so the strength of the absorption near the edge is uncertain. Where that absorption is strong, the index is uncertain too, even at long wavelengths. In a magnet one shift for all transitions is crude, and those within an ion's own shell, which colour many such crystals, are missing.", "The remaining notes are on the crystal's structure and ground state.", "The gap depends on the magnetic order: on the k-points of the final runs in r²SCAN+U, an order with opposed spins at +1.6 meV per V has a gap about 0.8 eV wider than the given order's."]}, "run_times": {"this_property": ["HSE06 single point with band energies (12 atoms, 4×4×4 k-mesh, bands at 5 k-points, spin-polarised): 43 s on 16 vCPUs (AMD EPYC).", "r²SCAN+U single point with independent-particle optics, 2 runs (12 atoms, 288 k-points, spin-polarised): 2.6 min (1 k-point for the optics, 36 empty bands) and 14 min (51 empty bands) on 4 vCPUs.", "Together these used 79 vCPU-minutes."]}}